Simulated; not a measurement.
{"series": "MoO(C6H6)* → Mo(C6H6)* + O* (C6H6 is benzene, C6H6), on the clean faces of conductors", "what_changes": "the face", "about": "These values are gathered from the members' own records, and the series may have further members that aren't given here. A pair of members is compared in the methods that have both. The methods disagree on it if two put it in opposite orders, each by more than any stated margin, and it's otherwise too close to tell if one is within that margin. Signs are counted likewise. A percentage is null where the mean size is within the margin. Agreement between methods doesn't show that they're right.", "quantities": [{"quantity": "the reaction's energy, in eV", "methods_and_checks": ["Plane-wave PAW DFT. rev-vdW-DF2 made the structures and vibrations, from starts that learned potentials proposed, and r²SCAN+rVV10, optB88-vdW and RPBE are single points on those structures. optB88-vdW is close kin to rev-vdW-DF2, so their agreement shows little, and RPBE has no dispersion, so it binds large fragments too weakly. A star marks what is adsorbed. Each fragment is alone in its cell on a clean face, where a film that grows is crowded and rough. Energies are electronic, with no zero-point energy unless they say so. Against 9 binding energies of H, O and small molecules on Ru, Rh and Ir, derived from measurements, the mean absolute error was 0.33 eV (29% of the mean size) in rev-vdW-DF2, 0.49 (43%) in r²SCAN+rVV10, 0.33 (29%) in optB88-vdW and 0.29 (25%) in RPBE. In rev-vdW-DF2, all of them were too strong. RPBE's error is mostly that of NH₃ and two alkanes, which it binds too weakly or not at all. In rev-vdW-DF2, 7 differences between them of over 0.2 eV (0.61 on average) were 25% off, and 100% had the right sign. So rev-vdW-DF2 missed our pass mark (0.2 eV and 25%, with differences under 50% off and 85% right in sign). Trends between faces are barely tested. No measured case had a halogen, a precursor or a large ligand, or was on Mo or a compound. In all 26 whole reactions that were checked against tabulated enthalpies (of metal halides, carbonyls and RuO₄), all four methods put the way from the gaseous precursor to the film too far uphill, by a mean 1.6 to 1.9 eV a molecule (47% to 57% of the mean size). Their spread doesn't show this error, and how it's shared among the steps is unknown."], "members": [{"member": "Mo(110)", "note": "MoO(C6H6)* has a ring that lies on the slab, and holds its Mo by only one carbon, so it's well on the way to splitting. Mo(C6H6)* has a ring that lies on the slab, and holds its Mo by only one carbon, so it's well on the way to splitting.", "rev-vdW-DF2": -0.17, "r²SCAN+rVV10": -0.14, "optB88-vdW": -0.2, "RPBE": -0.26}, {"member": "Mo(111)", "rev-vdW-DF2": 0.03, "r²SCAN+rVV10": 0.01, "optB88-vdW": -0.05, "RPBE": -0.15}, {"member": "Mo(321)", "note": "MoO(C6H6)* has a ring that lies on the slab, and holds its Mo by only one carbon, so it's well on the way to splitting. Mo(C6H6)* has a ring that lies on the slab, and holds its Mo by only one carbon, so it's well on the way to splitting.", "rev-vdW-DF2": 0.24, "r²SCAN+rVV10": 0.26, "optB88-vdW": 0.24, "RPBE": 0.27}], "agreement": {"margin": 0.05, "all methods but RPBE": {"on_each_member's_sign": {"agree": 2, "disagree": 0, "too_close_to_tell": 1}, "on_each_pair's_order": {"agree": 3, "disagree": 0}}, "all methods": {"on_each_member's_sign": {"agree": 2, "disagree": 0, "too_close_to_tell": 1}, "on_each_pair's_order": {"agree": 3, "disagree": 0}}, "r²SCAN+rVV10 against rev-vdW-DF2": {"on_each_member's_sign": {"agree": 2, "disagree": 0, "too_close_to_tell": 1}, "on_each_pair's_order": {"agree": 3, "disagree": 0}, "mean_difference": 0.01, "mean_absolute_difference_as_percent_of_the_mean_size": 15.9, "mean_absolute_difference_in_changes_between_members_as_percent_of_their_mean_size": 12.2}, "optB88-vdW against rev-vdW-DF2": {"on_each_member's_sign": {"agree": 2, "disagree": 0, "too_close_to_tell": 1}, "on_each_pair's_order": {"agree": 3, "disagree": 0}, "mean_difference": -0.0367, "mean_absolute_difference_as_percent_of_the_mean_size": 25.0, "mean_absolute_difference_in_changes_between_members_as_percent_of_their_mean_size": 19.5}, "RPBE against rev-vdW-DF2": {"on_each_member's_sign": {"agree": 2, "disagree": 0, "too_close_to_tell": 1}, "on_each_pair's_order": {"agree": 3, "disagree": 0}, "mean_difference": -0.08, "mean_absolute_difference_as_percent_of_the_mean_size": 68.2, "mean_absolute_difference_in_changes_between_members_as_percent_of_their_mean_size": 51.2}}}, {"quantity": "the barrier, as the rise from the reactants to the highest of them, the top and the products, in eV", "methods_and_checks": ["Plane-wave PAW DFT. rev-vdW-DF2 made the structures and vibrations, from starts that learned potentials proposed, and r²SCAN+rVV10, optB88-vdW and RPBE are single points on those structures. optB88-vdW is close kin to rev-vdW-DF2, so their agreement shows little, and RPBE has no dispersion, so it binds large fragments too weakly. A star marks what is adsorbed. Each fragment is alone in its cell on a clean face, where a film that grows is crowded and rough. Energies are electronic, with no zero-point energy unless they say so. Against 15 barriers of small molecules on Ru, Rh, Ir and NiAl, derived from measurements (three are those of functionals that match molecular beams, one of them RPBE), the mean absolute error was 0.41 eV (46% of the mean size) in rev-vdW-DF2, 0.50 (55%) in r²SCAN+rVV10, 0.35 (39%) in optB88-vdW and 0.16 (18%) in RPBE. On average rev-vdW-DF2 put the 7 from the gas 0.56 eV (77%) too low, the 5 splittings on the surface 0.29 eV (31%) too low and the 3 recombinations 0.28 eV (22%) too high. In rev-vdW-DF2, 29 differences between them of over 0.2 eV (0.87 on average) were 58% off, and 86% had the right sign. So rev-vdW-DF2 missed our pass mark (0.2 eV and 25%, with differences under 50% off and 85% right in sign). RPBE met it. Trends between faces are barely tested. No measured case had a halogen, a precursor or a large ligand, or was on Mo or a silicide. In all 26 whole reactions that were checked against tabulated enthalpies (of metal halides, carbonyls and RuO₄), all four methods put the way from the gaseous precursor to the film too far uphill, by a mean 1.6 to 1.9 eV a molecule (47% to 57% of the mean size). Their spread doesn't show this error, and how it's shared among the steps is unknown."], "members": [{"member": "Mo(110)", "note": "MoO(C6H6)* has a ring that lies on the slab, and holds its Mo by only one carbon, so it's well on the way to splitting. Mo(C6H6)* has a ring that lies on the slab, and holds its Mo by only one carbon, so it's well on the way to splitting. On a rigid slab the saddle has no imaginary mode, so its lowest one is left out of the rates. ", "rev-vdW-DF2": 0.86, "r²SCAN+rVV10": 0.89, "optB88-vdW": 0.83, "RPBE": 0.8}, {"member": "Mo(111)", "rev-vdW-DF2": 0.75, "r²SCAN+rVV10": 0.81, "optB88-vdW": 0.71, "RPBE": 0.62}, {"member": "Mo(321)", "note": "On the lowest proposed path DFT couldn't converge this step's saddle, so the barrier is only an estimate, which may be too high or too low. MoO(C6H6)* has a ring that lies on the slab, and holds its Mo by only one carbon, so it's well on the way to splitting. Mo(C6H6)* has a ring that lies on the slab, and holds its Mo by only one carbon, so it's well on the way to splitting.", "rev-vdW-DF2": 0.72, "r²SCAN+rVV10": 0.79, "optB88-vdW": 0.7, "RPBE": 0.69}], "agreement": {"margin": 0.05, "all methods but RPBE": {"on_each_member's_sign": {"agree": 3, "disagree": 0}, "on_each_pair's_order": {"agree": 2, "disagree": 0, "too_close_to_tell": 1}}, "all methods": {"on_each_member's_sign": {"agree": 3, "disagree": 0}, "on_each_pair's_order": {"agree": 2, "disagree": 0, "too_close_to_tell": 1}}, "r²SCAN+rVV10 against rev-vdW-DF2": {"on_each_member's_sign": {"agree": 3, "disagree": 0}, "on_each_pair's_order": {"agree": 2, "disagree": 0, "too_close_to_tell": 1}, "mean_difference": 0.0533, "mean_absolute_difference_as_percent_of_the_mean_size": 6.9, "mean_absolute_difference_in_changes_between_members_as_percent_of_their_mean_size": 28.6}, "optB88-vdW against rev-vdW-DF2": {"on_each_member's_sign": {"agree": 3, "disagree": 0}, "on_each_pair's_order": {"agree": 2, "disagree": 0, "too_close_to_tell": 1}, "mean_difference": -0.03, "mean_absolute_difference_as_percent_of_the_mean_size": 3.9, "mean_absolute_difference_in_changes_between_members_as_percent_of_their_mean_size": 14.3}, "RPBE against rev-vdW-DF2": {"on_each_member's_sign": {"agree": 3, "disagree": 0}, "on_each_pair's_order": {"agree": 2, "disagree": 0, "too_close_to_tell": 1}, "mean_difference": -0.0733, "mean_absolute_difference_as_percent_of_the_mean_size": 9.4, "mean_absolute_difference_in_changes_between_members_as_percent_of_their_mean_size": 71.4}}}]}